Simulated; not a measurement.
{"formula": "Ca2LaScSe4", "space_group": "P2/m", "property": "plasma frequency and Fermi velocity", "method": {"name": "r²SCAN+rVV10", "program": "The DFT code and BoltzTraP2 26.3.1", "known_error": "In our tests on 28 metals, its plasma frequencies missed the measured ones by 13% in the median and were mostly too high, most of all in the magnets Fe and FeSn, at 1.7 and 2.6 times the measured."}, "notes": ["BoltzTraP2 interpolated the bands from 2124 irreducible k-points. The sums over the Fermi surface are at 300 K, without spin–orbit coupling. The plasma frequency is Drude's, unscreened. All electrons are taken to have one mean free path λ, which isn't calculated. Correlations that make electrons heavier are left out."], "structure": {"cell": {"a": 7.122, "b": 4.104, "c": 7.208, "beta": 109.16}, "sites": [["Ca", "1a", 0, 0, 0], ["Ca", "1e", 0.5, 0.5, 0], ["La", "1f", 0, 0.5, 0.5], ["Sc", "1g", 0.5, 0, 0.5], ["Se", "2m", 0.2669, 0, 0.7533], ["Se", "2n", 0.2678, 0.5, 0.2584]], "relaxed_in": "r²SCAN+rVV10", "starting_structure": "a calculated one from the Alexandria database"}, "values": {"plasma_frequency_eV": 3.59, "rms_fermi_velocity_1e5_m_per_s": 5.09, "resistivity_times_mean_free_path_1e-16_ohm_m2": 20.6, "lowest_plasma_frequency_eV": 2.99, "highest_plasma_frequency_eV": 3.95, "resistivity_times_mean_free_path_along_best_axis_1e-16_ohm_m2": 17.3, "resistivity_times_mean_free_path_along_worst_axis_1e-16_ohm_m2": 28.0}, "ground_state": {"method": "r²SCAN+rVV10", "program": "dft", "energy_above_hull_meV_per_atom": 88, "magnetic_order": "none"}, "notes_on_the_results": {"notes": ["The plasma frequency is 3.95 eV along a, 3.76 along b and 2.99 normal to the ab plane, with a root mean square of 3.59. On their own k-mesh, these sums have 0.47 states per eV and atom at the Fermi level.", "The resistivity times λ is 17.3 × 10⁻¹⁶ Ω m² along a, 19.0 along b and 28.0 normal to the ab plane, with a harmonic mean of 20.6."]}, "run_times": {"this_property": ["r²SCAN+rVV10 single point with band energies, 7 runs (8 atoms, 240 k-points): from 13 s (bands at 320 k-points) to 54 s (bands at 2,124 k-points) on 16 vCPUs, summing to 2.5 min.", "BoltzTraP2, band interpolation and Boltzmann transport, 4 runs (8 atoms, 4 bands): from 3 s (113 irreducible k-points) to 29 s (2,124 irreducible k-points) on 4 vCPUs (AMD EPYC), summing to 40 s.", "Together these used 42 vCPU-minutes."]}}